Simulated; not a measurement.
{"material": "amorphous SiO₂/largely crystalline HfO₂ with an oxide layer of 75% Ag and 25% C", "family": "dipole layers between amorphous silica and largely crystalline hafnia", "design": {"dopant": "C", "codopant": "Ag", "share": 75}, "added_cations_1e14_per_cm2": {"Ag": 5.44, "C": 1.81}, "method": "Learned potentials made this structure. NEP89 quenched the two films, and PET-MAD relaxed them, and then, with every mass set to 25 u, melted the middle of the stack at 5000 K, held it at 3200 K for 4.5 ps, cooled it to 1400 K in 9 ps and then to 100 K, and relaxed it. r²SCAN at 500 eV (PAW, Γ point, dipole correction) then relaxed it for up to 12 steps, towards 0.12 eV/Å. Atoms tagged 0 stayed where the potentials put them, and those tagged 2 moved as one body. The undoped stacks' and crystalline oxides' values were calculated beforehand in the DFT code, with the same PAW files. A threshold shift is the vacuum step of a blank, which is the same stack with a layer of HfO₂, less this stack's. In trials with C alone, no chain of bonds joined the silica to the hafnia in 12 of 16 cells. The shift of such a cell is that of two separate faces with the oxide between them, and not of a bonded gate stack. About half of the carbon was free CO₂.", "check_against_measurements": "This method missed its check: for six elements, differences between mean shifts were 0.32 V off, where 0.25 was allowed and predicting no change gives 0.44. That supports a large change's direction, and not its size. The other quantities are unchecked. No measured shift was compared for Ag. No measured shift was compared for C.", "limits": "There is no silicon channel, gate metal or fixed charge, and the layer was put at the interface by hand. The potentials have no explicit long-range electrostatics. PET-MAD's energies favour large dipoles more than r²SCAN's do, so it probably exaggerates differences between layers. The slab's free faces can set its gap. The melt's height is fixed by an assumed volume for each oxide, which the added thickness mostly repeats.", "note": "This is one small glass. Its step scatters from glass to glass by 0.6 to 1.2 V, depending on the layer, so only the mean of many is a prediction. A state's shares are as the DFT code divides it among the atoms, and another division would give other shares.", "zero_of_the_shifts": "The blank only adds HfO₂ to HfO₂, which should shift nothing, yet its vacuum step lies 0.26 ± 0.05 V from that of the stack with no layer, for an unknown cause. So the zero of these shifts is unsure by about that much, and those from the blank were mostly more negative than the measured ones.", "threshold_shift_of_all_cells_V": {"mean": -0.906, "standard_error": 0.093, "cells": 125, "mean_from_the_stack_with_no_layer": -0.631}, "r2SCAN": {"vacuum_step_hafnia_less_silica_eV": -0.629, "slab_gap_eV": 2.242, "highest_filled_state_shares": {"O": 0.42, "Si": 0.0, "Hf": 0.03, "Ag": 0.55, "C": 0.0}, "lowest_empty_state_shares": {"O": 0.38, "Si": 0.03, "Hf": 0.03, "Ag": 0.55, "C": 0.01}, "threshold_shift_V": -0.915, "largest_force_left_eV_per_angstrom": 0.096, "dopants": {"Ag": {"effective_coordination_number": 2.87, "oxygen_bond_angstrom": 2.275, "share_of_its_oxygens_on_Si": 0.38, "share_of_its_oxygens_on_Hf": 0.62}, "C": {"effective_coordination_number": 2.84, "oxygen_bond_angstrom": 1.28, "share_of_its_oxygens_on_Si": 0.17, "share_of_its_oxygens_on_Hf": 0.5}}, "Si_O_Si_bridges": 45, "oxygens_on_one_Si": 6, "O_O_bonds": 0}, "structure_from_the_learned_potentials": {"cell_angstrom": [10.5, 10.5, 29.0], "elements": "O Si Si Si O O O Si O O O O O O O Si O O Si Si O O Si O O Si O O Si O Si O Si O Si O O O Si O O O O O Si Si O O O Si O O O O Si O O Si O O O O O Si O Si O Si Si Si O O O O O Hf O Hf O O Hf Hf Hf Hf Hf O O O Hf O O O O Hf O Hf O O O O O O O O O O O O O Hf O Hf Hf O Hf Hf O O O O Hf Hf O O O Hf O O Hf O Hf Hf Hf O O O Hf O O O O Hf O O O Ag O C C O Ag Ag O Ag O O Ag O Ag", "tags": "111010100110101011000100100011101000011111101111011010101000010100111010111121111111212121222221221212221222122122211111211122211122221122122121111111111111111", "positions_angstrom": [[7.745, 7.245, 15.556], [6.123, 9.508, 10.421], [2.682, 6.464, 11.67], [6.634, 8.382, 7.541], [4.888, 1.209, 12.73], [3.826, 2.789, 8.856], [7.351, 9.902, 11.429], [9.465, 2.589, 8.308], [0.504, 2.255, 7.844], [6.252, 7.597, 13.406], [2.142, 6.785, 10.116], [0.215, 10.23, 7.802], [5.406, 8.198, 11.015], [9.564, 5.928, 6.121], [4.904, 0.12, 10.404], [0.152, 10.073, 6.166], [0.177, 3.144, 11.747], [5.967, 3.236, 11.212], [8.408, 1.641, 5.872], [4.251, 2.934, 7.316], [5.741, 6.997, 7.542], [2.608, 10.208, 11.84], [5.97, 5.375, 7.463], [7.142, 5.053, 6.4], [6.462, 5.821, 11.318], [5.689, 0.572, 6.134], [8.088, 7.968, 6.997], [10.138, 7.206, 8.431], [10.315, 1.782, 10.91], [1.874, 5.138, 12.16], [5.81, 4.636, 10.42], [8.391, 1.663, 7.506], [3.204, 3.444, 10.14], [6.766, 9.087, 8.983], [2.854, 0.858, 6.179], [1.548, 0.157, 5.507], [4.211, 0.313, 5.464], [1.008, 1.036, 10.038], [0.499, 7.113, 9.865], [4.156, 6.376, 12.306], [4.159, 4.75, 10.369], [8.106, 10.325, 14.009], [1.695, 3.963, 9.87], [4.683, 4.481, 7.016], [6.219, 7.11, 14.974], [1.365, 9.073, 12.021], [0.382, 9.323, 13.266], [9.207, 2.307, 9.859], [3.076, 2.492, 6.254], [6.04, 2.427, 12.64], [10.353, 5.758, 10.602], [6.43, 4.784, 8.899], [0.472, 8.553, 10.701], [9.149, 4.119, 7.912], [5.617, 6.994, 12.054], [2.651, 0.53, 7.79], [2.179, 7.752, 12.531], [9.586, 7.378, 6.898], [9.504, 0.503, 5.473], [8.792, 3.213, 5.473], [6.974, 1.133, 5.283], [3.198, 2.214, 11.196], [6.045, 9.573, 6.628], [3.857, 0.752, 11.517], [5.433, 1.809, 7.17], [8.686, 4.574, 6.418], [9.683, 0.634, 11.834], [8.192, 0.372, 12.41], [0.796, 4.516, 11.116], [1.196, 0.878, 8.423], [7.511, 1.796, 12.481], [10.424, 8.464, 6.001], [6.083, 5.478, 17.516], [3.559, 0.462, 18.705], [8.051, 0.609, 16.13], [8.022, 6.094, 17.375], [10.165, 1.313, 21.902], [3.063, 4.065, 19.648], [3.03, 8.157, 17.884], [4.919, 8.277, 19.769], [4.992, 1.895, 18.256], [6.223, 3.911, 15.883], [10.151, 8.827, 19.501], [6.922, 9.146, 19.559], [6.665, 5.092, 23.29], [8.966, 5.133, 18.791], [4.916, 9.044, 23.655], [4.942, 2.144, 16.204], [4.916, 7.676, 22.184], [1.458, 2.627, 20.055], [3.16, 3.842, 21.704], [6.665, 6.56, 21.896], [10.168, 3.842, 21.708], [10.164, 5.091, 23.293], [3.163, 1.313, 21.899], [8.229, 1.534, 18.275], [4.912, 3.795, 23.655], [1.417, 9.041, 23.656], [3.62, 5.788, 18.748], [10.164, 6.561, 21.9], [6.841, 7.817, 18.094], [1.417, 3.794, 23.667], [1.414, 0.984, 23.717], [8.415, 0.987, 23.716], [1.484, 7.819, 20.025], [8.411, 6.239, 23.714], [6.672, 3.84, 21.707], [4.916, 0.985, 23.709], [1.84, 0.954, 16.355], [4.915, 2.426, 22.184], [6.672, 9.089, 21.701], [2.99, 9.269, 19.554], [1.414, 7.676, 22.182], [1.414, 6.237, 23.714], [8.415, 7.678, 22.182], [10.108, 3.776, 19.584], [6.052, 3.255, 13.984], [8.732, 10.15, 18.942], [8.09, 4.568, 16.054], [1.231, 5.106, 19.493], [10.165, 10.338, 23.288], [1.572, 6.6, 18.172], [8.548, 2.46, 20.034], [10.305, 7.581, 17.942], [3.166, 6.562, 21.9], [6.667, 10.341, 23.286], [10.167, 9.09, 21.7], [6.809, 2.797, 17.701], [1.643, 1.453, 18.182], [8.445, 7.905, 20.144], [1.414, 2.428, 22.191], [8.417, 2.43, 22.189], [3.164, 10.337, 23.286], [8.42, 3.796, 23.666], [1.14, 10.244, 19.204], [6.36, 0.442, 18.775], [3.164, 5.09, 23.291], [6.668, 1.312, 21.897], [5.59, 5.634, 15.011], [4.916, 6.238, 23.717], [8.418, 9.044, 23.658], [4.908, 7.131, 17.89], [3.164, 9.089, 21.699], [5.17, 8.044, 15.903], [0.716, 5.084, 16.852], [3.024, 2.62, 15.156], [2.39, 6.263, 16.151], [1.618, 5.226, 15.915], [8.597, 0.678, 14.993], [10.188, 2.313, 18.037], [3.053, 8.077, 14.76], [9.396, 8.131, 14.429], [3.068, 2.961, 17.986], [9.983, 3.366, 15.615], [4.738, 2.853, 20.005], [9.541, 1.41, 14.653], [5.142, 10.416, 15.759], [1.707, 4.456, 14.945], [1.21, 10.345, 14.834]]}, "structure_after_r2SCAN": {"cell_angstrom": [10.5, 10.5, 29.0], "elements": "O Si Si Si O O O Si O O O O O O O Si O O Si Si O O Si O O Si O O Si O Si O Si O Si O O O Si O O O O O Si Si O O O Si O O O O Si O O Si O O O O O Si O Si O Si Si Si O O O O O Hf O Hf O O Hf Hf Hf Hf Hf O O O Hf O O O O Hf O Hf O O O O O O O O O O O O O Hf O Hf Hf O Hf Hf O O O O Hf Hf O O O Hf O O Hf O Hf Hf Hf O O O Hf O O O O Hf O O O Ag O C C O Ag Ag O Ag O O Ag O Ag", "tags": "111010100110101011000100100011101000011111101111011010101000010100111010111121111111212121222221221212221222122122211111211122211122221122122121111111111111111", "positions_angstrom": [[7.803, 7.314, 15.412], [6.093, 9.5, 10.402], [2.667, 6.472, 11.661], [6.634, 8.382, 7.541], [4.904, 1.225, 12.699], [3.826, 2.789, 8.856], [7.317, 9.849, 11.422], [9.465, 2.589, 8.308], [0.504, 2.255, 7.844], [6.26, 7.693, 13.292], [2.138, 6.775, 10.095], [0.215, 10.23, 7.802], [5.331, 8.186, 10.928], [9.564, 5.928, 6.121], [4.91, 0.141, 10.374], [0.152, 10.073, 6.166], [0.175, 3.136, 11.74], [5.956, 3.22, 11.134], [8.408, 1.641, 5.872], [4.251, 2.934, 7.316], [5.741, 6.997, 7.542], [2.634, 10.208, 11.786], [5.97, 5.375, 7.463], [7.142, 5.053, 6.4], [6.445, 5.83, 11.296], [5.689, 0.572, 6.134], [8.088, 7.968, 6.997], [10.138, 7.206, 8.431], [10.308, 1.776, 10.901], [1.863, 5.143, 12.137], [5.797, 4.643, 10.405], [8.391, 1.663, 7.506], [3.196, 3.455, 10.132], [6.766, 9.087, 8.983], [2.854, 0.858, 6.179], [1.548, 0.157, 5.507], [4.211, 0.313, 5.464], [1.01, 1.037, 10.032], [0.498, 7.108, 9.86], [4.143, 6.379, 12.287], [4.148, 4.764, 10.347], [8.114, 10.349, 13.959], [1.686, 3.96, 9.859], [4.683, 4.481, 7.016], [6.272, 7.182, 14.849], [1.388, 9.085, 11.976], [0.397, 9.377, 13.197], [9.21, 2.322, 9.853], [3.076, 2.492, 6.254], [6.061, 2.437, 12.569], [10.342, 5.758, 10.594], [6.43, 4.784, 8.899], [0.483, 8.557, 10.668], [9.149, 4.119, 7.912], [5.588, 7.014, 12.0], [2.651, 0.53, 7.79], [2.171, 7.763, 12.51], [9.586, 7.378, 6.898], [9.504, 0.503, 5.473], [8.792, 3.213, 5.473], [6.974, 1.133, 5.283], [3.195, 2.228, 11.188], [6.045, 9.573, 6.628], [3.869, 0.769, 11.492], [5.433, 1.809, 7.17], [8.686, 4.574, 6.418], [9.659, 0.597, 11.761], [8.177, 0.349, 12.354], [0.785, 4.512, 11.106], [1.196, 0.878, 8.423], [7.511, 1.779, 12.373], [10.424, 8.464, 6.001], [6.15, 5.556, 17.363], [3.624, 0.542, 18.542], [8.125, 0.67, 16.053], [8.086, 6.18, 17.234], [10.241, 1.411, 21.729], [3.138, 4.146, 19.475], [3.11, 8.247, 17.709], [4.989, 8.362, 19.61], [5.063, 1.964, 18.102], [6.294, 3.992, 15.761], [10.221, 8.918, 19.328], [6.999, 9.227, 19.396], [6.741, 5.19, 23.118], [9.061, 5.219, 18.625], [4.992, 9.142, 23.482], [5.027, 2.176, 16.05], [4.992, 7.774, 22.012], [1.536, 2.713, 19.882], [3.237, 3.94, 21.532], [6.741, 6.658, 21.723], [10.244, 3.94, 21.535], [10.24, 5.189, 23.121], [3.239, 1.411, 21.727], [8.292, 1.616, 18.138], [4.988, 3.893, 23.482], [1.494, 9.139, 23.484], [3.683, 5.872, 18.591], [10.24, 6.659, 21.728], [6.915, 7.891, 17.939], [1.493, 3.892, 23.494], [1.49, 1.082, 23.544], [8.491, 1.085, 23.543], [1.554, 7.9, 19.848], [8.487, 6.337, 23.541], [6.748, 3.938, 21.535], [4.992, 1.083, 23.536], [1.885, 1.067, 16.193], [4.991, 2.524, 22.011], [6.748, 9.187, 21.529], [3.06, 9.349, 19.384], [1.49, 7.774, 22.009], [1.49, 6.336, 23.542], [8.492, 7.776, 22.01], [10.186, 3.858, 19.417], [6.122, 3.318, 13.866], [8.798, 10.236, 18.793], [8.152, 4.649, 15.913], [1.305, 5.18, 19.293], [10.241, 10.436, 23.115], [1.637, 6.689, 18.0], [8.625, 2.551, 19.877], [10.386, 7.693, 17.757], [3.243, 6.66, 21.727], [6.743, 10.439, 23.114], [10.243, 9.188, 21.528], [6.875, 2.887, 17.564], [1.717, 1.541, 18.027], [8.526, 7.987, 19.97], [1.49, 2.527, 22.018], [8.493, 2.528, 22.016], [3.24, 10.435, 23.114], [8.496, 3.894, 23.493], [1.216, 10.326, 19.03], [6.432, 0.526, 18.632], [3.24, 5.188, 23.119], [6.744, 1.41, 21.724], [5.658, 5.701, 14.863], [4.993, 6.336, 23.544], [8.494, 9.142, 23.485], [4.977, 7.206, 17.749], [3.24, 9.187, 21.527], [5.241, 8.119, 15.777], [0.756, 5.215, 16.641], [3.12, 2.717, 15.008], [2.491, 6.347, 15.994], [1.701, 5.324, 15.742], [8.635, 0.727, 14.902], [10.252, 2.404, 17.873], [3.059, 8.308, 14.775], [9.474, 8.15, 14.325], [3.149, 3.048, 17.811], [10.064, 3.419, 15.497], [4.809, 2.938, 19.837], [9.558, 1.461, 14.513], [5.213, 10.464, 15.613], [1.813, 4.544, 14.786], [1.218, 10.428, 14.733]]}, "run_times": ["melt and quench of 2 cells with the learned potential PET-MAD, 64 runs (159 atoms): 2,135 to 7,452 s each on 4 vCPUs (AMD EPYC, Intel Xeon).", "r²SCAN relaxation, 126 runs (159 atoms): 114 to 886 s each on 16 vCPUs (AMD EPYC, Intel Xeon).", "HSE06 single point, 4 runs (159 atoms): 567 to 666 s each on 16 vCPUs (AMD EPYC, Intel Xeon)."]}